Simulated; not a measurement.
{"material": "TiAl(101) on N-ended Ta₂N(−12−11) (ε-Fe₂N structure)", "family": "metal films on ceramics with which they would react", "design": {"metal": "TiAl(101)", "substrate": "Ta2N(-12-11):N"}, "interface": "TiAl(101) on N-ended Ta₂N(−12−11) (ε-Fe₂N structure)", "metal_structure": "L1₀", "model": "A clean film on a clean face, at 0 K. It is strained to a common cell with at least six of its atoms to a layer, and never to a smaller one or a multiple of that, even where the two lattices match, so it usually meets the face at many different sites. The work of adhesion is the work to part them, or twice the metal's surface energy if that is less. The contact angle follows from it by the Young–Dupré equation.", "method": "r²SCAN+rVV10 with PAW at 450 eV, in the DFT code. The learned potential PET-MAD searched for the face's reconstruction and the film's placing, and DFT relaxed the lowest that it found, with the ceramic's lower half held and the film's outer layers rigid. There is no dipole correction. Each material's crystal and surface energy, and an insulator's band edges, were calculated once beforehand, and aren't among this design's timed runs.", "check_against_measurements": {"summary": "This method failed its check. On 45 pairs that would react, changes in the work of adhesion were 1.3 J/m² from those of liquid drops, mostly read at second hand, where 0.45 was allowed and predicting none gives 0.94. Under half of the large changes had the right sign. The drops' works were divided by 0.78, for temperature. A real drop lies on the products of its reaction, while this film lies on the unreacted crystal. The angle was not scored, and the height and any barrier are unchecked.", "properties": {}}, "known_limit": "The work to part is the strained film's, while the metal's surface energy is the unstrained one. The contact angle, the cap on the work of adhesion and any interface energy therefore mix the two, and may be biased where the strain changes the film's area by over 5%, as it does in this cell. The size of that bias wasn't calculated.", "warnings": ["This face's ending names its highest atoms, or an ionic crystal's highest cation, which needn't make up its whole outer plane.", "The film is perfectly ordered, and none of its elements is let gather at a face. Its contact angle is only formal."], "work_of_adhesion_J_per_m2": 3.57, "work_to_part_J_per_m2": 3.57, "work_to_part_before_sides_relax_J_per_m2": 4.32, "work_to_part_by_PET_MAD_J_per_m2": 3.14, "given_back_as_sides_relax_J_per_m2": {"film": 0.27, "ceramic": 0.48}, "contact_angle_degrees": 42, "metal_surface_energy_J_per_m2": 2.05, "ceramic_surface_energy_mean_of_both_faces_J_per_m2": 2.78, "first_layer_above_highest_ceramic_atom_angstrom": 1.34, "first_layer_to_nearest_ceramic_atom": {"Al–Ta": {"least_angstrom": 2.66, "mean_angstrom": 2.79, "film_atoms": 8, "film_atoms_near_the_least": 8, "near_means_within_angstrom": 0.35}, "Al–N": {"least_angstrom": 1.94, "mean_angstrom": 2.78, "film_atoms": 8, "film_atoms_near_the_least": 3, "near_means_within_angstrom": 0.35}, "Ti–Ta": {"least_angstrom": 2.68, "mean_angstrom": 2.81, "film_atoms": 8, "film_atoms_near_the_least": 8, "near_means_within_angstrom": 0.35}, "Ti–N": {"least_angstrom": 2.06, "mean_angstrom": 2.67, "film_atoms": 8, "film_atoms_near_the_least": 5, "near_means_within_angstrom": 0.35}}, "in_the_top_angstrom_of_a_cell_of_the_bare_face": "3 N and 2 Ta", "area_angstrom2": 102.1, "film_principal_strains": [-0.0152, -0.0636], "angle_as_laid_between_film_shortest_in_plane_bond_and_face_shortest_repeat_degrees": 19.3, "k_mesh": [3, 2, 1], "crystals": ["Ta₂N is indexed in P-31m, with a = 5.279 Å, c = 4.921 Å, as DFT relaxed it. It started from the Materials Project's entry mp-1079438, which PET-MAD relaxed first.", "TiAl is indexed in P4/mmm, with a = 2.806 Å, c = 4.057 Å, as DFT relaxed it. It started from the Materials Project's entry mp-1953, which PET-MAD relaxed first."], "structure_relaxed_by_PET_MAD": {"cell_angstrom": [[-5.792, 7.075, 0.0], [-8.641, -7.075, 0.0], [0.0, 0.0, 27.741]], "elements": ["Ta", "Ta", "Ta", "Ta", "Ta", "Ta", "N", "N", "N", "N", "Ta", "Ta", "Ta", "Ta", "Ta", "Ta", "N", "N", "Ta", "Ta", "Ta", "Ta", "Ta", "Ta", "N", "N", "N", "N", "Ta", "Ta", "Ta", "Ta", "Ta", "Ta", "N", "N", "Ta", "Ta", "Ta", "Ta", "Ta", "Ta", "N", "N", "N", "N", "Ta", "Ta", "Ta", "Ta", "Ta", "Ta", "N", "N", "Ta", "Ta", "Ta", "Ta", "Ta", "Ta", "N", "N", "N", "N", "Ta", "Ta", "Ta", "Ta", "Ta", "Ta", "N", "N", "Ti", "Ti", "Ti", "Ti", "Ti", "Ti", "Ti", "Ti", "Al", "Al", "Al", "Al", "Al", "Al", "Al", "Al", "Ti", "Ti", "Ti", "Ti", "Ti", "Ti", "Ti", "Ti", "Al", "Al", "Al", "Al", "Al", "Al", "Al", "Al", "Ti", "Ti", "Ti", "Ti", "Ti", "Ti", "Ti", "Ti", "Al", "Al", "Al", "Al", "Al", "Al", "Al", "Al", "Ti", "Ti", "Ti", "Ti", "Ti", "Ti", "Ti", "Ti", "Al", "Al", "Al", "Al", "Al", "Al", "Al", "Al"], "positions_angstrom": [[-5.259, 1.602, 5.676], [-12.475, 1.602, 5.676], [-8.592, -3.21, 5.649], [-7.167, 3.865, 5.649], [-10.634, -0.716, 5.649], [-3.417, -0.716, 5.649], [-8.851, -5.278, 5.5], [-7.426, 1.796, 5.5], [-12.713, -0.562, 5.501], [-5.496, -0.562, 5.501], [-4.311, 4.387, 5.88], [-5.735, -2.687, 5.88], [-2.342, 1.981, 5.88], [-9.558, 1.981, 5.88], [-7.58, -0.298, 5.95], [-6.156, 6.776, 5.95], [-9.099, -1.542, 6.813], [-7.674, 5.533, 6.813], [-10.605, -2.775, 7.81], [-9.181, 4.3, 7.81], [-8.698, -5.167, 7.843], [-7.274, 1.908, 7.843], [-12.574, -0.433, 7.844], [-5.357, -0.433, 7.844], [-4.104, 4.486, 7.971], [-5.528, -2.589, 7.971], [-2.204, 2.166, 7.97], [-9.42, 2.166, 7.97], [-2.381, 0.018, 8.198], [-9.597, 0.018, 8.198], [-6.243, 4.736, 8.197], [-7.668, -2.338, 8.197], [-4.323, 2.368, 8.208], [-11.54, 2.368, 8.208], [-5.792, 1.166, 9.18], [-7.217, -5.908, 9.18], [-7.281, -0.051, 10.152], [-0.055, -0.059, 10.194], [-3.9, 4.656, 10.202], [-5.326, -2.402, 10.141], [-1.992, 2.319, 10.19], [-9.204, 2.319, 10.138], [-2.17, 0.178, 10.407], [-9.408, 0.19, 10.369], [-6.029, 4.885, 10.399], [-7.476, -2.173, 10.367], [-6.253, 2.753, 10.551], [-7.747, -4.3, 10.46], [-4.304, 0.376, 10.475], [-11.537, 0.424, 10.519], [-9.625, -1.936, 10.581], [-8.152, 5.104, 10.582], [-11.092, -3.153, 11.621], [-3.861, -3.179, 11.523], [-3.914, 2.677, 12.624], [-5.405, -4.344, 12.405], [-2.069, 0.277, 12.592], [-9.241, 0.291, 12.545], [-5.822, 4.972, 12.624], [-7.21, -2.045, 12.541], [-6.071, 2.828, 12.755], [-7.474, -4.167, 12.533], [-4.161, 0.549, 12.568], [-11.389, 0.649, 12.688], [-11.606, -1.46, 12.907], [-4.361, -1.561, 12.822], [-9.508, -3.893, 12.856], [-8.186, 3.017, 12.818], [-6.236, 0.745, 12.795], [-13.541, 0.822, 12.822], [-7.69, -0.47, 13.802], [-0.49, -0.457, 13.848], [-11.047, 1.252, 14.786], [-15.721, 0.762, 15.296], [-6.899, 5.185, 15.228], [-11.38, 4.06, 15.166], [-16.227, 3.324, 15.364], [-11.911, 6.682, 15.25], [-16.472, 5.882, 15.445], [-12.112, 9.696, 15.015], [-13.256, -0.314, 15.27], [-9.356, 6.024, 15.374], [-8.922, 3.354, 15.352], [-13.576, 2.394, 15.236], [-9.712, 8.588, 15.242], [-13.988, 4.993, 15.143], [-18.682, 4.239, 15.075], [-14.252, 7.852, 15.123], [-14.263, 0.977, 17.622], [-10.307, 7.225, 17.625], [-9.916, 4.536, 17.621], [-14.598, 3.626, 17.597], [-10.653, 9.872, 17.555], [-14.915, 6.302, 17.552], [-13.86, -1.661, 17.548], [-9.576, 1.864, 17.539], [-11.712, 0.128, 17.581], [-7.768, 6.311, 17.606], [-7.395, 3.648, 17.558], [-12.071, 2.732, 17.52], [-16.787, 1.88, 17.624], [-12.424, 5.387, 17.562], [-17.124, 4.534, 17.672], [-12.81, 8.111, 17.505], [-12.69, 1.34, 19.934], [-8.738, 7.531, 19.934], [-8.37, 4.878, 19.934], [-13.058, 3.993, 19.934], [-17.747, 3.109, 19.934], [-13.426, 6.646, 19.934], [-12.323, -1.313, 19.934], [-8.002, 2.224, 19.934], [-10.162, 0.456, 19.934], [-14.851, -0.428, 19.934], [-5.842, 3.993, 19.934], [-10.53, 3.109, 19.934], [-15.219, 2.224, 19.934], [-10.898, 5.762, 19.934], [-15.587, 4.878, 19.934], [-11.266, 8.415, 19.934], [-11.173, 1.626, 22.241], [-15.862, 0.742, 22.241], [-6.853, 5.164, 22.241], [-11.541, 4.279, 22.241], [-16.23, 3.395, 22.241], [-11.909, 6.932, 22.241], [-16.598, 6.048, 22.241], [-12.277, 9.585, 22.241], [-13.334, -0.142, 22.241], [-9.381, 6.048, 22.241], [-9.013, 3.395, 22.241], [-13.702, 2.511, 22.241], [-9.749, 8.701, 22.241], [-14.069, 5.164, 22.241], [-18.758, 4.279, 22.241], [-14.437, 7.817, 22.241]]}, "structure_relaxed_by_DFT": {"cell_angstrom": [[-5.792, 7.075, 0.0], [-8.641, -7.075, 0.0], [0.0, 0.0, 27.741]], "elements": ["Ta", "Ta", "Ta", "Ta", "Ta", "Ta", "N", "N", "N", "N", "Ta", "Ta", "Ta", "Ta", "Ta", "Ta", "N", "N", "Ta", "Ta", "Ta", "Ta", "Ta", "Ta", "N", "N", "N", "N", "Ta", "Ta", "Ta", "Ta", "Ta", "Ta", "N", "N", "Ta", "Ta", "Ta", "Ta", "Ta", "Ta", "N", "N", "N", "N", "Ta", "Ta", "Ta", "Ta", "Ta", "Ta", "N", "N", "Ta", "Ta", "Ta", "Ta", "Ta", "Ta", "N", "N", "N", "N", "Ta", "Ta", "Ta", "Ta", "Ta", "Ta", "N", "N", "Ti", "Ti", "Ti", "Ti", "Ti", "Ti", "Ti", "Ti", "Al", "Al", "Al", "Al", "Al", "Al", "Al", "Al", "Ti", "Ti", "Ti", "Ti", "Ti", "Ti", "Ti", "Ti", "Al", "Al", "Al", "Al", "Al", "Al", "Al", "Al", "Ti", "Ti", "Ti", "Ti", "Ti", "Ti", "Ti", "Ti", "Al", "Al", "Al", "Al", "Al", "Al", "Al", "Al", "Ti", "Ti", "Ti", "Ti", "Ti", "Ti", "Ti", "Ti", "Al", "Al", "Al", "Al", "Al", "Al", "Al", "Al"], "positions_angstrom": [[-5.259, 1.602, 5.676], [-12.475, 1.602, 5.676], [-8.592, -3.21, 5.649], [-7.167, 3.865, 5.649], [-10.634, -0.716, 5.649], [-3.417, -0.716, 5.649], [-8.851, -5.278, 5.5], [-7.426, 1.796, 5.5], [-12.713, -0.562, 5.501], [-5.496, -0.562, 5.501], [-4.311, 4.387, 5.88], [-5.735, -2.687, 5.88], [-2.342, 1.981, 5.88], [-9.558, 1.981, 5.88], [-7.58, -0.298, 5.95], [-6.156, 6.776, 5.95], [-9.099, -1.542, 6.813], [-7.674, 5.533, 6.813], [-10.605, -2.775, 7.81], [-9.181, 4.3, 7.81], [-8.698, -5.167, 7.843], [-7.274, 1.908, 7.843], [-12.574, -0.433, 7.844], [-5.357, -0.433, 7.844], [-4.104, 4.486, 7.971], [-5.528, -2.589, 7.971], [-2.204, 2.166, 7.97], [-9.42, 2.166, 7.97], [-2.381, 0.018, 8.198], [-9.597, 0.018, 8.198], [-6.243, 4.736, 8.197], [-7.668, -2.338, 8.197], [-4.323, 2.368, 8.208], [-11.54, 2.368, 8.208], [-5.792, 1.166, 9.18], [-7.217, -5.908, 9.18], [-7.284, -0.052, 10.139], [-0.053, -0.061, 10.19], [-3.887, 4.661, 10.182], [-5.319, -2.371, 10.132], [-1.977, 2.312, 10.172], [-9.198, 2.32, 10.135], [-2.16, 0.166, 10.384], [-9.4, 0.179, 10.362], [-6.033, 4.897, 10.383], [-7.478, -2.162, 10.355], [-6.239, 2.761, 10.526], [-7.728, -4.292, 10.452], [-4.297, 0.377, 10.461], [-11.534, 0.414, 10.501], [-9.627, -1.949, 10.532], [-8.163, 5.102, 10.547], [-11.094, -3.172, 11.574], [-3.868, -3.176, 11.517], [-3.948, 2.652, 12.556], [-5.41, -4.356, 12.384], [-2.069, 0.254, 12.574], [-9.254, 0.289, 12.513], [-5.803, 4.977, 12.578], [-7.234, -2.047, 12.521], [-6.068, 2.827, 12.704], [-7.485, -4.154, 12.526], [-4.162, 0.532, 12.561], [-11.398, 0.635, 12.646], [-11.619, -1.487, 12.864], [-4.419, -1.565, 12.793], [-9.554, -3.991, 12.795], [-8.18, 3.009, 12.79], [-6.274, 0.717, 12.728], [-13.548, 0.798, 12.775], [-7.74, -0.478, 13.803], [-0.482, -0.489, 13.83], [-11.03, 1.243, 14.725], [-15.67, 0.776, 15.267], [-6.836, 5.17, 15.23], [-11.33, 4.063, 15.12], [-16.178, 3.338, 15.33], [-11.881, 6.683, 15.196], [-16.479, 5.882, 15.417], [-12.06, 9.682, 14.899], [-13.215, -0.291, 15.262], [-9.31, 6.032, 15.32], [-8.87, 3.351, 15.34], [-13.546, 2.408, 15.173], [-9.655, 8.596, 15.176], [-13.964, 4.99, 15.166], [-18.662, 4.239, 15.05], [-14.243, 7.864, 15.096], [-14.264, 0.99, 17.623], [-10.3, 7.223, 17.59], [-9.878, 4.542, 17.587], [-14.587, 3.62, 17.576], [-10.626, 9.883, 17.517], [-14.9, 6.309, 17.53], [-13.816, -1.638, 17.504], [-9.564, 1.868, 17.498], [-11.684, 0.132, 17.534], [-7.746, 6.321, 17.552], [-7.363, 3.659, 17.536], [-12.057, 2.746, 17.464], [-16.773, 1.883, 17.569], [-12.406, 5.388, 17.508], [-17.105, 4.534, 17.626], [-12.794, 8.117, 17.443], [-12.671, 1.352, 19.887], [-8.718, 7.542, 19.887], [-8.35, 4.889, 19.887], [-13.039, 4.005, 19.887], [-17.728, 3.121, 19.887], [-13.407, 6.658, 19.887], [-12.303, -1.301, 19.887], [-7.983, 2.236, 19.887], [-10.143, 0.468, 19.887], [-14.831, -0.417, 19.887], [-5.822, 4.005, 19.887], [-10.511, 3.12, 19.887], [-15.199, 2.236, 19.887], [-10.879, 5.774, 19.887], [-15.567, 4.889, 19.887], [-11.247, 8.426, 19.887], [-11.154, 1.638, 22.195], [-15.842, 0.754, 22.195], [-6.833, 5.175, 22.195], [-11.522, 4.291, 22.195], [-16.21, 3.407, 22.195], [-11.89, 6.944, 22.195], [-16.578, 6.06, 22.195], [-12.258, 9.597, 22.195], [-13.314, -0.131, 22.195], [-9.362, 6.06, 22.195], [-8.994, 3.407, 22.195], [-13.682, 2.522, 22.195], [-9.729, 8.713, 22.195], [-14.05, 5.175, 22.195], [-18.738, 4.291, 22.195], [-14.418, 7.828, 22.195]]}, "notes_on_the_results": {"warnings": ["By PET-MAD's energies of known phases, these two would react, by 0.11 eV an atom. This is their contact before any new phase has grown."]}, "run_times": ["search of a film's placings with PET-MAD (136 atoms): 88 s on 16 vCPUs (Intel Xeon).", "r²SCAN+rVV10 relaxation of a slab, 5 runs (64 to 136 atoms): 65 to 403 s each on 16 vCPUs (Intel Xeon)."]}